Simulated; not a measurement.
{"formula": "BiSnO2F", "space_group": "P2_1/m", "property": "lattice thermal conductivity", "of": {"temperature_K": 600}, "method": {"name": "the phonons' Boltzmann equation with three-phonon, four-phonon and isotope scattering, and wave-like tunnelling between branches, on forces from r²SCAN", "program": "The DFT code, phono3py 4.13 and FourPhonon 1.3, with our own scripts for the force constants", "known_error": "In our tests near 300 K, some in PBEsol, crystals that were too anharmonic for this method or had imaginary modes came out at 0.3 to 4 times the measured value."}, "notes": ["The crystal is taken as perfectly ordered, and any mixing of its elements on one kind of site, as in a solid solution, would usually lower the conductivity, and greatly if their masses differ widely.", "Wavevectors q are in the reciprocal axes of the conventional cell.", "The vibrations are calculated without spin–orbit coupling, which can shift them with such heavy atoms.", "The remaining notes are on the crystal's structure and ground state.", "With spin–orbit coupling a gap in r²SCAN is usually too narrow, so it needn't be nearer the real one than the gap without."], "caution": "Some of these results are doubtful; see the notes after them.", "structure": {"cell": {"a": 5.821, "b": 3.78, "c": 10.124, "beta": 130.1}, "sites": [["Bi", "2e", 0.1598, 0.25, 0.3802], ["Sn", "2e", 0.6696, 0.25, 0.8677], ["O", "2e", 0.1197, 0.25, 0.1202], ["O", "2e", 0.6187, 0.25, 0.6297], ["F", "2e", 0.81, 0.25, 0.4586]], "relaxed_in": "r²SCAN", "starting_structure": "a calculated one from the Alexandria database"}, "values": {"conductivity_W_per_m_K": null}, "ground_state": {"method": "r²SCAN", "program": "dft", "energy_above_hull_meV_per_atom": 152, "magnetic_order": "none"}, "notes_on_the_results": {"notes": ["The conductivity isn't settled, since at 600 K the calculated widths of its phonons are on average 17.8% of their frequencies, counting none as over 100%, and we trust this perturbation theory only up to 8%. The fitted force constants give no imaginary phonon.", "The solution itself came to 1.46 W/(m K), as a mean over directions. That and the figures below may be far off, and count as no values. In our tests, crystals that were too anharmonic mostly came out at 0.4 to 0.9 times their measured conductivities, but CuI at 4 times. The force constants were fitted to the forces in 142 randomly displaced supercells, with Born charges found by perturbation theory with r²SCAN.", "By direction, the solution came to 0.77 W/(m K) along a, 2.01 along b and 1.46 along c, and its principal values are 0.72, 1.64 and 2.01. The lowest lies 14° from a.", "The heat capacity is 2.34 MJ/(m³ K). In displacements as large as classical thermal motion's, the cubic forces are 24% of the harmonic ones. The strongest bonds set that figure, which says little of a loosely held atom. Over all the modes, most of which carry little heat, the phonons' widths are on average 17.8% of their frequencies. Four-phonon collisions make 21% of the scattering of those that carry the heat.", "Half of the heat is carried by phonons below 38 cm⁻¹, and nine tenths below 370, in a spectrum that reaches 551. Half is carried by free paths of over 7.3 nm, in modes that hold 1.1% of the heat capacity. Half is carried by phonons that are faster than 2.0 km/s, and half by those that live longer than 3.7 ps. These medians follow whichever modes still carry the heat, so more scattering can raise them. Those figures are of the mean over directions. In the worst one, half of the heat is carried by modes that hold 0.30% of the heat capacity, and the carriers' velocities have a median component that way of 1.1 km/s, and their lifetimes a median of 6.3 ps. In the best, those are 1.3%, 1.9 km/s and 2.1 ps.", "By frequency, in steps of 50 cm⁻¹ from zero, the shares of the heat are 62, 14, 5, 2, 2, 2, 2, 4 and 3%, with 4% above 450. By branch, counted from the lowest at each wavevector, the first 6 carry 22, 24, 22, 3, 3 and 1%, and the other 24 together 25%.", "These are the 8 modes with the largest shares of the heat on this mesh of 945 wavevectors, each with its number of equivalent wavevectors, its frequency, speed and lifetime, and their joint share: branch 2 at q = (0, 0, 1/7), ×2, 18 cm⁻¹, 2.8 km/s, 41 ps, 3.2%; branch 2 at q = (1/9, 1/15, −1/9), ×4, 20 cm⁻¹, 2.5 km/s, 19 ps, 2.2%; branch 3 at q = (0, 1/15, 0), ×2, 25 cm⁻¹, 4.1 km/s, 12 ps, 2.0%; branch 3 at q = (1/9, 0, −1/9), ×2, 17 cm⁻¹, 2.9 km/s, 21 ps, 1.9%; branch 3 at q = (0, 0, 1/7), ×2, 21 cm⁻¹, 3.3 km/s, 16 ps, 1.9%; branch 2 at q = (0, 1/15, 0), ×2, 17 cm⁻¹, 2.7 km/s, 25 ps, 1.9%; branch 1 at q = (1/9, 1/15, −1/9), ×4, 13 cm⁻¹, 2.0 km/s, 27 ps, 1.9%; branch 3 at q = (0, 1/15, 1/7), ×4, 37 cm⁻¹, 4.1 km/s, 6.1 ps, 1.8%. The modes nearest Γ also stand for the longer waves that the mesh misses, so their shares, and those of the lowest frequencies, depend on the mesh. The four-phonon rates are sampled at random, so the lifetime and share of a mode that is scattered mostly that way can be far off.", "It would be 18% higher without four-phonon scattering, the same with one isotope of each element, and the same by relaxation times. Tunnelling between modes gives 38% of it, or 0.55 W/(m K), which is left out of the shares of the heat above. Our own correction for the longest sound waves, which phono3py's mesh samples poorly, gives 8% of the conductivity. In grains of 100 nm, whose walls scatter every phonon, it is 1.31 W/(m K), or 90% as much. That includes 0.55 W/(m K) of tunnelling, which was calculated again with the walls' scattering added to the modes' widths. Of the heat in those grains, tunnelling aside, half is carried below 43 cm⁻¹ and nine tenths below 385, and the lowest three branches carry 63%. With tunnelling, the conductivity within such a grain is 0.69 W/(m K) along a, 1.85 along b and 1.28 along c. Tunnelling isn't calculated again for the mean values without four-phonon scattering and with one isotope of each element, but is held at 0.55 W/(m K).", "By the fitted force constants, the lowest optical mode at Γ is 70 cm⁻¹, with 57% of its kinetic energy on Sn and 33% on Bi; and the lowest mode of the waves that double the cell, at q = (1/2, 0, 1/2), is 23 cm⁻¹, with 59% of its kinetic energy on Bi and 30% on Sn. Under 40 cm⁻¹ the fit can be off by tens of cm⁻¹, and can hide a weak instability. A mode can be low because its atoms are heavy, so these shares needn't show which atom is held most loosely.", "At 600 K its phonons are strongly damped. Heat then also shifts their frequencies, which is left out, and can change the value by a third or more.", "A separate calculation of its harmonic spectrum, by frozen waves, found no imaginary mode at its own wavevectors.", "The remaining notes are on the crystal's structure and ground state.", "The crystal's relaxation moved far from the starting structure.", "Without spin–orbit coupling, a wide gap in r²SCAN of an oxide of Bi is typically within about 10% of the measured edge of absorption."]}, "run_times": {"this_property": ["Drawing of randomly displaced supercells: 3 s on 4 vCPUs (Intel Xeon).", "r²SCAN single point, 108 runs: from 15 s (40 atoms, 4 k-points) to 53 s (50 atoms, 6 k-points) on 4 vCPUs (Intel Xeon), summing to 47 min.", "r²SCAN single point, 38 runs: from 5 s (50 atoms, 2×2×2 k-mesh) to 45 s (50 atoms, 8 k-points) on 16 vCPUs, summing to 6.2 min.", "r²SCAN DFPT permittivity and Born charges with their ground state (10 atoms, 105 k-points, further k-points of its own for the field's response): 14 s on 16 vCPUs (Intel Xeon).", "phono3py and FourPhonon, phonon Boltzmann transport with three-phonon scattering and randomly sampled four-phonon processes, after a fit of force constants to given forces (10 atoms, 945 three-phonon q-points): 4.6 min on 16 vCPUs (AMD EPYC).", "Together these used 6.1 vCPU-hours."]}}